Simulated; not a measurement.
{"formula": "YH3", "space_group": "Fm-3m", "property": "orbital make-up of the electronic states", "method": {"name": "r²SCAN, with Löwdin's projections of the states", "program": "our DFT code", "known_error": "In our tests on 61 crystals, our DFT code and VASP agreed within 0.05 eV on a centre and 1 point on a share nine times in ten, but another choice of orbitals often changes a share by 10 to 60% of itself, and typically moves a centre by 0.1 eV, or by 0.3 for an early metal's d and 0.7 for a metal's p."}, "notes": ["Our DFT code projects the states on free atoms' orbitals, made orthogonal by Löwdin's method, and our own script averages over energy, so counts and shares are approximate.", "A shell's centre is the mean energy of the middle 80% of its filled states, over all its element's atoms, and its marks are the means around their 10% and 90% points. Its count includes its share of the bonds, so a formally empty shell has one too.", "Energies are from the Fermi level, and states are counted down to −12 eV, or −17 for Y 4d. A shell may have gaps between its marks, so its centre is a mean and needn't be a level. Weight in a distant band can pull a mark far out, and the centre too.", "Densities of states are of both spins, and are converged to about 5%, except beside narrow peaks and in dips. Those at the Fermi level are averaged over about 0.1 eV, so beside a steep edge they take in its tail.", "The rest of the states lies in shells that aren't named, such as most elements' outer s, or in no orbital, as between the atoms. Most metals' empty p shells aren't projected on, so their neighbours' counts and shares take in part of that weight.", "The d shell of Y is wide enough to take in part of the neighbours' states, so its weight in the filled states and at the Fermi level can be too high."], "caution": "The crystal's structure or ground state is in some doubt; see the notes after the results.", "structure": {"cell": {"a": 5.157}, "sites": [["Y", "4a", 0, 0, 0], ["H", "4b", 0.5, 0.5, 0.5], ["H", "8c", 0.25, 0.25, 0.25]], "relaxed_in": "r²SCAN", "starting_structure": "a calculated one from the Materials Cloud three-dimensional crystals database, as copied in the data set Massive Atomic Diversity"}, "values": {"filled_shells": {"Y 4d": {"electrons_per_atom": 2.0, "centre_eV": -5.68, "lower_mark_eV": -7.3, "upper_mark_eV": -3.1}, "H 1s": {"electrons_per_atom": 1.2, "centre_eV": -5.87, "lower_mark_eV": -8.3, "upper_mark_eV": -2.9}}, "states_at_the_fermi_level_per_eV_per_atom": 0.068, "mean_states_per_eV_per_atom_in_ranges_from_the_fermi_level": {"−1.5 to 0 eV": 0.023, "−0.3 to 0 eV": 0.022, "0 to 0.3 eV": 0.17, "0 to 1.5 eV": 0.36}, "shares_at_the_fermi_level_percent": {"Y 4d": 92, "H 1s": 7, "the rest": 1}, "states_at_the_fermi_level_per_eV_per_atom_of_its_element": {"Y 4d": 0.25, "H 1s": 0.006}}, "ground_state": {"method": "r²SCAN", "program": "our DFT code", "energy_above_hull_meV_per_atom": 85, "magnetic_order": "none"}, "notes_on_the_results": {"notes": ["Within 1.5 eV of the Fermi level the density of states, per eV and atom and averaged over about 0.1 eV, is highest (0.60) at +0.95 eV. It stays above half of that from +0.33 to +1.38 eV. Within 1.5 eV of the Fermi level it is lowest (0.014) at −0.25 eV.", "The remaining notes are on the crystal's structure and ground state.", "The crystal lies 85 meV per atom above another structure of this formula, a measured one (COD 1527835) in space group P-3c1."]}, "run_times": {"this_property": ["Our DFT code, r²SCAN single point with density of states (4 atoms, 12×12×12 k-mesh, 22×22×22 k-mesh for the density of states): 4 s on 4 vCPUs (AMD EPYC)."]}}